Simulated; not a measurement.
{"reaction": "TiH2 → TiH + H", "what": "Loss of H from titanium dihydride as a radical, in the gas", "about": "Each species is calculated as one uncharged molecule in vacuum, in its lowest form found, whatever its form in a real solid, liquid or vapour. Molecules are chosen to fill series, and some have never been made.", "series": ["Loss of H from MH2 as a radical, in the gas", "Loss of X from TiX2 as a radical, in the gas", "Loss of H from TiHₙ as a radical, in the gas"], "method": {"program": "The DFT code, in Gaussian basis sets, with all electrons and scalar relativity (X2C).", "structures": "Shapes, conformers and spins were searched with the learned potential OrbMol-v2. The lowest few of each spin were then relaxed in PBE0-D3(BJ), which also gave the harmonic vibrations. That used x2c-TZVPPall on C and H, and the energies' basis on other atoms.", "energies": "Single points on those structures, each with a search for lower electronic states, in x2c-TZVPPall (quadruple zeta from K on) with added diffuse functions, and with no counterpoise correction. Open shells are unrestricted, and so is a singlet where that lowers it. Each species has the spin that is lowest in ωB97M-V, which is the main method. ωB97M(2) is a double hybrid. Its second-order term can fail badly for a partly filled d shell, above all in the first row.", "CCSD(T)": "On restricted Hartree–Fock orbitals, in x2c-TZVPPall, plus MP2's change on going to x2c-QZVPPall with added diffuse functions. Hf to Hg instead have cc-pwCVTZ-PP and cc-pwCVQZ-PP, with core potentials. The valence is correlated, with any shells just under it, and the rest is frozen. It isn't extrapolated to a complete basis.", "thermal_terms": "An ideal gas at 1 bar, of rigid rotors with PBE0-D3(BJ)'s unscaled harmonic vibrations. The entropy of modes under about 100 cm⁻¹ is damped by Grimme's formula. Only one conformer counts, so entropies and free energies of floppy molecules are rough. All the methods share these terms, and the spin–orbit shift.", "charges_and_bond_orders": "Intrinsic charges and spin populations come from the DFT code's own form of intrinsic atomic orbitals, and bond orders are Wiberg–Mayer indices in similar orbitals.", "spin_orbit_coupling": "Only degenerate radicals' first-order lowering is counted, from their PBE0 orbitals, or for a free atom from the DFT code's built-in PBE atom."}, "check_against_measurements": "This reaction counts as unchecked, as the check had too few cases like it. On 30 measured transition metals' bond enthalpies (nearly all to F, Cl or methyl, and none of them to Zr or Hf), ωB97M-V is off by a mean of 18 kJ/mol (4.8%), and passes the marks that were set beforehand.", "check_of_the_search": "Of 139 random reactions that were searched again, with 2.5 times the effort and other random starts, 0 of 263 species and 2 of 32 saddles came out over 4 kJ/mol lower. The largest fall in a barrier was 41 kJ/mol (13%). The reaction enthalpies moved by a mean of 0.1 kJ/mol (0.04%). That leaves out 1 whose repeat hadn't ended.", "doubts": ["Some of these results are doubtful; see the notes after them."], "products_less_reactants": {"enthalpy_at_298_K_kJ_per_mol": {"ωB97M-V": 269.5, "PBE0-D3(BJ)": 250.0, "r²SCAN-D4": 254.7, "ωB97M(2)": 264.9, "CCSD(T)": 277.0}, "agreement": "The 5 values agree on its sign. They span 27 kJ/mol, or 10% of ωB97M-V's.", "its_parts_kJ_per_mol": {"ωB97M-V electronic energy": 278.9, "spin–orbit shift": -1.9, "PBE0-D3(BJ) zero-point energy": -13.1, "heating to 298 K": 5.6}, "PBE0-D3(BJ)_entropy_at_298_K_J_per_mol_K": 100, "ωB97M-V_Gibbs_energy_at_1_bar_kJ_per_mol": {"298 K": 240, "500 K": 219, "700 K": 198}, "D3(BJ)_dispersion's_part_of_PBE0's_value_kJ_per_mol": 0.7}, "the_broken_bond_in_PBE0-D3(BJ)": {"ligand": "H", "distances_Å": {"Ti–H": 1.757}, "bond_order": 0.81, "relaxed_force_constant_N_per_m": 146, "ligand's_intrinsic_charge_e": -0.41, "ligand's_Bader_charge_e": -0.59, "electronic_energy_to_part_the_unrelaxed_fragments_kJ_per_mol": 259, "their_relaxation_afterwards_kJ_per_mol": {"the rest": 0, "the ligand": 0}}, "ceilings_on_the_rate": {"method": "A rough ceiling, as no path was searched: the equilibrium constant, times the rate at which the two products would rejoin if every collision of hard spheres 5 Å across did so, and at most kT/h. A barrier to rejoining, a change of spin or the need to line up makes the real rate lower, perhaps by powers of ten. It's the forward rate alone, in the high-pressure limit, so a small molecule at a reactor's pressure can be far slower, and a surface far faster. The rates aren't checked against measurements, and an error of 10 kJ/mol changes one 8-fold at 300 °C. The methods share their entropies, whose error can be tenfold too, and isn't in the spread.", "200 °C": {"log10_of_the_rate_per_s": {"ωB97M-V": -13.9, "PBE0-D3(BJ)": -11.8, "r²SCAN-D4": -12.3, "ωB97M(2)": -13.4, "CCSD(T)": -14.7}, "spread_across_methods_in_powers_of_ten": 3.0, "in_ωB97M-V": {"set_by": "the products' parting", "ΔH_kJ_per_mol": 272, "log10_of_the_prefactor_of_exp(−ΔH/RT)_per_s": 16.1}}, "300 °C": {"log10_of_the_rate_per_s": {"ωB97M-V": -8.7, "PBE0-D3(BJ)": -6.9, "r²SCAN-D4": -7.4, "ωB97M(2)": -8.3, "CCSD(T)": -9.4}, "spread_across_methods_in_powers_of_ten": 2.5, "in_ωB97M-V": {"set_by": "the products' parting", "ΔH_kJ_per_mol": 272, "log10_of_the_prefactor_of_exp(−ΔH/RT)_per_s": 16.1}}, "400 °C": {"log10_of_the_rate_per_s": {"ωB97M-V": -5.1, "PBE0-D3(BJ)": -3.5, "r²SCAN-D4": -3.9, "ωB97M(2)": -4.7, "CCSD(T)": -5.6}, "spread_across_methods_in_powers_of_ten": 2.1, "in_ωB97M-V": {"set_by": "the products' parting", "ΔH_kJ_per_mol": 273, "log10_of_the_prefactor_of_exp(−ΔH/RT)_per_s": 16.1}}}, "species": [{"species": "TiH2", "name": "titanium dihydride", "formula": "H2Ti", "spin": "triplet", "⟨S²⟩_in_ωB97M-V": 2.01, "spins_tried": ["singlet", "triplet"], "electronic_energies_of_other_low_spins_over_this_one_kJ_per_mol": {"broken-symmetry singlet (a mixture of spins, with ⟨S²⟩ = 1.00 in ωB97M-V)": {"ωB97M-V": 35.0, "PBE0-D3(BJ)": 38.3, "r²SCAN-D4": 41.9, "ωB97M(2)": 37.0}}, "starts_relaxed": {"by the learned potential": 18, "by DFT, until clearly higher": 6}, "in_PBE0-D3(BJ)": {"bonds_to_the_centre": [{"ligand": "H", "count": 2, "distances_Å": {"Ti–H": 1.756}, "bond_order": 0.81, "relaxed_force_constant_N_per_m": 146, "ligand's_intrinsic_charge_e": -0.41}], "angles_degrees": {"H–Ti–H": [123]}, "centre's_charge_e": {"intrinsic": 0.82, "Bader": 1.18}, "centre's_intrinsic_spin_population": 2.16, "dipole_moment_D": 3.08, "highest_filled_level_eV": -5.61, "orbital_gap_eV": 3.78, "zero_point_energy_kJ_per_mol": 22.5, "entropy_at_298_K_J_per_mol_K": 227, "strongest_harmonic_infrared_bands_[cm⁻¹,km/mol]": [[566, 126], [1592, 659], [1603, 231]], "atoms_Å": "Ti 0.000 0.000 0.000; H 1.676 0.519 0.073; H -1.216 0.831 -0.958"}}, {"species": "TiH", "name": "titanium monohydride", "formula": "HTi", "spin": "quartet", "⟨S²⟩_in_ωB97M-V": 3.759, "spins_tried": ["doublet", "quartet"], "electronic_energies_of_other_low_spins_over_this_one_kJ_per_mol": {"broken-symmetry doublet (a mixture of spins, with ⟨S²⟩ = 1.56 in ωB97M-V)": {"ωB97M-V": 34.2, "PBE0-D3(BJ)": 54.8, "r²SCAN-D4": 56.8, "ωB97M(2)": 39.8}}, "starts_relaxed": {"by the learned potential": 18, "by DFT, until clearly higher": 2}, "in_PBE0-D3(BJ)": {"bonds_to_the_centre": [{"ligand": "H", "count": 1, "distances_Å": {"Ti–H": 1.757}, "bond_order": 0.84, "relaxed_force_constant_N_per_m": 143, "ligand's_intrinsic_charge_e": -0.4}], "centre's_charge_e": {"intrinsic": 0.4, "Bader": 0.58}, "centre's_intrinsic_spin_population": 3.05, "dipole_moment_D": 2.65, "highest_filled_level_eV": -4.71, "orbital_gap_eV": 3.15, "zero_point_energy_kJ_per_mol": 9.4, "entropy_at_298_K_J_per_mol_K": 212, "strongest_harmonic_infrared_bands_[cm⁻¹,km/mol]": [[1566, 309]], "atoms_Å": "Ti 0.000 0.000 0.000; H 0.457 0.560 1.601"}}, {"species": "H", "name": "hydrogen atom", "formula": "H", "smiles": "[H]", "spin": "doublet", "⟨S²⟩_in_ωB97M-V": 0.75}], "notes_on_the_results": {"doubts": ["CCSD(T) is unsure for TiH, whose T1 diagnostic is 0.052."]}, "run_times": ["search over shapes, conformers and spins, with the learned potential OrbMol-v2, 2 runs (2 to 3 atoms): 12 to 13 s each on 4 vCPUs (AMD EPYC).", "PBE0-D3(BJ) relaxations and vibrations, in the DFT code, 3 runs (1 to 3 atoms): 4 to 316 s each on 4 vCPUs (AMD EPYC, Intel Xeon).", "single points in four functionals, with PBE0's charges and bond orders, in the DFT code, 5 runs (1 to 3 atoms): 7 to 106 s each on 4 vCPUs (AMD EPYC, Intel Xeon).", "CCSD(T) in a triple-zeta basis, and MP2 in a quadruple-zeta one, in the DFT code, 3 runs (1 to 3 atoms): 2 to 41 s each on 4 vCPUs (AMD EPYC).", "PBE0-D3(BJ) single points of the two unrelaxed fragments, in the DFT code (2 atoms): 10 s on 4 vCPUs (AMD EPYC)."]}